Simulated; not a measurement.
{"film": "Al3Ta", "face": "Al₃Ta(110)", "precursor": "TaCl5", "co_reactants": ["AlCl3", "H2"], "about": "A calculated cycle of thermal atomic layer deposition (ALD), in growth on one face of the film itself, so it says nothing of nucleation on another material. Its values are calculated, and use a measurement only where they say so. The precursor and the process may never have been tried, and volatility wasn't calculated. * marks an adsorbed species, (g) a gas and (s) a solid. Formulas show which atoms are joined, and no multiple bonds.", "caveat": "In rev-vdW-DF2's tests of this slab with Cl, CO and an adatom, a finer k-mesh than the energies' moved an energy of adsorption by up to 0.01 eV (0.7%), a wider cell (where the site was the same) by 0.01 eV (0.6%), and more held layers by 0.04 eV (2.3%), where the percentages are of those energies' mean size.", "series": ["Thermal ALD on Al₃Ta(110) with AlCl3 and then H2, in which the metal's precursor changes", "Thermal ALD on Al₃Ta(110) from TaCl5, in which the co-reactant changes", "Thermal ALD from TaCl5 and AlCl3 and then H2, in which the film or its face changes"], "conditions": "TaCl5 at 10 Pa for 2 s, then AlCl3 at 100 Pa for 10 s, then H2 at 100 Pa for 10 s, each followed by 5 s in vacuum. Single AlCl3 units are in equilibrium with larger molecules, which are taken to land as such units with no barrier.", "method": {"slab": "The slab was cut from the crystal at rev-vdW-DF2's lattice (a = 3.846, c = 8.550 Å), and is 8.1 Å thick, with its lowest 57% of atoms held and Al outermost. In rev-vdW-DF2 it had the lowest surface energy of 23 endings of 9 low-index faces that aren't polar, each in its smallest cell, at chemical potentials midway between those of the film's equilibria with its two neighbouring solids.", "dft": "Plane-wave PAW DFT in our DFT code. Each adsorbed fragment and each step was calculated alone on a slab about 11 to 14 Å wide. Learned potentials proposed poses and paths, and rev-vdW-DF2 gave the structures and the adsorbates' harmonic vibrations. r²SCAN+rVV10, optB88-vdW and RPBE are single points on those. optB88-vdW is close kin to rev-vdW-DF2, so their agreement shows little. RPBE has no dispersion, and can leave a molecule unbound on those structures, which acts as a false barrier to its landing, so its kinetics means little for bulky precursors.", "network": "The steps were listed by rule: the loss of each ligand, the scissions of small fragments, chosen transfers of H and of ligands, and the ways to volatile products. A step outside that list may be faster. A metal complex or silane that any of our cycles doses is taken only in the pose in which it lands, even where a step makes it on the face. Some have a form that is lower by 0.2 to about 2 eV, so such a step can be far too slow. The co-reactant by itself runs on all this cycle's steps, which depend on the precursor's ligands, so its own deposit, and whether growth counts as self-limited, can differ greatly between cycles on one face.", "rates": "Harmonic transition-state theory, on the adsorbates' own modes less a saddle's lowest, with those under 50 cm⁻¹ raised to that, and ideal gases with their full entropy. There's no tunnelling, and equivalent paths count once. Diffusion and a molecule's landing in its adsorbed state are assumed to have no barrier. An atom joins or leaves a solid, with no barrier, as a bare adatom. On a flat face a lone one usually lies well above the solid, so the last ligand may leave more easily at a real step or island. A metal atom can also do so with one of the face's O, as at a kink, and in a further run with one halogen. Either can give etching, which may or may not be real. Where DFT's layers of a compound film's own elements, or of Al or Zn, gather into islands, atoms also pass straight between those and the solids, which can speed etching as well as growth, though a step's values are a lone adatom's. Other atoms first have to leave theirs.", "simulation": "Our own mean-field rate equations, with 15 sites a nm² and nothing fitted to measurements, ran from the clean face for up to 100 cycles. Residues can go on building up for thousands, so even a growth that isn't marked as still changing may later fall, or stop. By-products never return, one with a metal, Si or B but no C or H leaves no faster than its vapour pressure in that functional allows (where it isn't also a reactant, and the calculated solids and 100 Pa of O2 can make it up; RPBE's is often many powers of ten above the others', and can give false etching), and the face keeps its structure. In a cycle, residues stay on top and block the face, and a solid that their chemical potentials favour is only noted. The precursor was also run by itself, on the steps that all its cycles on this face share, and once more with its metal's carbides, nitrides, oxides and phosphides free to grow and one atomic layer of the film within reach. Any carbon of its own can also become graphite, with no barrier, in a third such run, and in no other. In those three its own O, and its N except on a nitride, are crowded as its other fragments are. No other solid has a surface of its own, so the model can miss the growth of an oxide that ends a real window. The cycles ended sooner only where they repeated exactly, or were very slow to integrate. Any others are marked as still changing if their deposit varied by over 5% plus 0.005 atoms a nm² in the last 30, unless they swing. A swing's mean can depend on the time steps. The metal and each calculated compound of the film's two elements can grow, with no barrier to nucleation or to mixing, though a bare metal atom reaches a compound only through its pure solid, and one atomic layer of the earlier film can react in each cycle, or in the whole of a reactant's run by itself. Many windows rest on that depth. Bare foreign adatoms that are under 1e-20 a site name no solid, unless the face also holds islands of them, or bare carbon chains.", "crowding": "A fragment's binding weakens as in DFT's layers of it, or of one with the same two or more atoms other than H, and steeply beyond the densest, which a small cell can make too sharp for a large ligand. Any other, and NH3, is raised by the layer's spreading pressure times its van der Waals footprint, and if it's volatile by at most its binding. Any attraction in DFT's layers is left out, unless single atoms gather into islands. A gas with a calculated vapour pressure counts as volatile above 1e-4 Pa, a sharp switch that can itself start or stop the growth. Only this cycle's own layers lend their curves, so another cycle on this face may crowd the same fragment differently. A molecule that may lie on top of the layer takes almost no room, so one that evaporates slowly can pile up past a layer. A metal complex's saddle is raised as its reactants are, and any other by the mean of its two sides. There are no hydrogen bonds between unlike species, so NH3 and H2O are hindered too much. In 5678 of our rev-vdW-DF2 calculations of a fragment or a saddle in a layer of another, made after this rule was chosen, the mean rise was 0.52 eV, and 0.80 eV by this rule, whose mean error was 0.50 eV (77% of the rises' mean size). 40% of those layers were of O, CO, Cl or F, and 75% on pure metals. A full layer can jam, since a step's products need their whole size in it, which can give a false lack of growth. Growth can be very sensitive to those sizes: making one residue 7% smaller cut one cycle's a hundredfold, and giving fragments that differ only in H their own sizes, in place of one, moved some onsets by over 200 K, in several functionals alike. The model also assumes that H crowds only H, that bare metal atoms crowd only each other, that a co-reactant's own O, N, halogen, Si, B, Al or Zn species crowd only each other (but for O beside a halide or oxide precursor), and that all the rest crowd each other. In DFT's layers those groups do crowd each other. The assumption stands in for a real layer's defects and for reactions on top of it, so the groups' amounts can add up to more than a real face holds. One further run has a single group."}, "checks_against_measurements": ["This model missed our pass mark against published processes (70% of each outcome right, and temperatures within 50 K, better than guessing their median and 75% in order). So did an earlier version, whose cases guided its changes. It ran at its own doses, on flat faces, and is fitted to no case, but wasn't built blind to any. Growth counted, self-limited or not, at any temperature that the paper tried, unless one foreign solid stayed favoured. The figures are rev-vdW-DF2's. Its new cases are too few for a pass. Of 6 processes that grew the metal, it grew it in 3, but all of those are just old cases with one more dose. In 6 that grew an oxide or a nitride, it grew no metal, but nothing else either. For 7 precursors, its temperatures of decomposition were a mean 219 K from the published ones (42% of the absolute temperature; +162 K with its sign), or 120 K (23%; +40 K) if their carbon can become graphite, against 85 K for guessing their median. Many of the published ones are only upper bounds, and one is disputed. On the old cases, which are no test of the changes, it grew the metal in 19 of the 24 that did (RPBE in 4, and rev-vdW-DF2 in 2 if every adsorbate crowds every other), and wrongly in 3 of the 11 that didn't. It was off by 78 K (16%; +58 K) in 18 lowest reported temperatures of growth, against 47 K for guessing, and by 267 K (50%; +255 K) in 8 of decomposition, or 126 K (24%; +37 K) with graphite, against 86 K. Temperatures outside 50 to 650 °C count as those ends, and without graphite 9 of the 15 precursors didn't decompose below 650 °C. Most of the processes that grew the metal burn the ligands of Ru, Rh or Ir, and none confirms the model's growth from a chloride, or of a silicide or an aluminide.", "Against the tabulated enthalpies of 26 whole reactions of 12 precursors (halides, carbonyls and RuO₄), for each molecule of precursor, the mean absolute error was 1.57 eV (47% of the mean size) in rev-vdW-DF2, 1.59 (47%) in r²SCAN+rVV10, 1.94 (57%) in optB88-vdW and 1.76 (52%) in RPBE. Every one was too far uphill in every method, so the methods' spread doesn't show this error. VASP repeated three of them in all but RPBE, and was a further 0.05 to 0.36 eV uphill (2% to 13% of the error). In rev-vdW-DF2, 93 differences between them of over 0.3 eV (5.1 on average) were 15% off, and 95% had the right sign. So rev-vdW-DF2 missed our pass mark (0.5 eV and 15%). For 3 that burn two precursors' ligands, the mean absolute error was 5.53 eV (8.9% of the mean size) in rev-vdW-DF2, 4.46 (7.1%) in r²SCAN+rVV10, 5.67 (9.1%) in optB88-vdW and 4.88 (7.8%) in RPBE. So rev-vdW-DF2 missed our pass mark (the same).", "Against 15 barriers of small molecules on Ru, Rh, Ir and NiAl, derived from measurements (three are those of functionals that match molecular beams, one of them RPBE), the mean absolute error was 0.41 eV (46% of the mean size) in rev-vdW-DF2, 0.50 (55%) in r²SCAN+rVV10, 0.35 (39%) in optB88-vdW and 0.16 (18%) in RPBE. On average rev-vdW-DF2 put the 7 from the gas 0.56 eV (77%) too low, the 5 splittings on the surface 0.29 eV (31%) too low and the 3 recombinations 0.28 eV (22%) too high. In rev-vdW-DF2, 29 differences between them of over 0.2 eV (0.87 on average) were 58% off, and 86% had the right sign. So rev-vdW-DF2 missed our pass mark (0.2 eV and 25%, with differences under 50% off and 85% right in sign). RPBE met it. Trends between faces are barely tested. No measured case had a halogen, a precursor or a large ligand, or was on Mo or a silicide.", "Against 9 binding energies of H, O and small molecules on Ru, Rh and Ir, derived from measurements, the mean absolute error was 0.33 eV (29% of the mean size) in rev-vdW-DF2, 0.49 (43%) in r²SCAN+rVV10, 0.33 (29%) in optB88-vdW and 0.29 (25%) in RPBE. In rev-vdW-DF2, all of them were too strong. RPBE's error is mostly that of NH₃ and two alkanes, which it binds too weakly or not at all. In rev-vdW-DF2, 7 differences between them of over 0.2 eV (0.61 on average) were 25% off, and 100% had the right sign. So rev-vdW-DF2 missed our pass mark (0.2 eV and 25%, with differences under 50% off and 85% right in sign). Trends between faces are barely tested. No measured case had a halogen, a precursor or a large ligand, or was on Mo or a compound."], "this_network": {"fragments": 22, "steps": {"with a saddle": 24, "with no saddle on their lowest proposed path": 1, "with an estimated top": 3, "dropped, since a fragment of theirs falls apart by itself": 1}, "layers": 5}, "how_steps_are_given": "Each functional's list is the reaction energy and the barrier (electronic, in eV), and log10 of the rate constant per second at 200, 300 and 400 °C. All are for the bare face, and count from reactants that lie apart, so crowding changes them. A rate is the constant times each reactant's coverage, and a landing's is for one site at its dose's pressure. The bonds and the prefactor are rev-vdW-DF2's, and the prefactor goes with the electronic barrier at 300 °C. The lists of fastest steps rank only scissions, chosen transfers and desorption, and not additions or most other reverse steps, which may be faster.", "cycle": {"simulation": "rev-vdW-DF2's at 400 °C", "outcome": "no growth of Al3Ta", "route": "A closed route for one unit of film, which doesn't run at any useful rate. It's pieced together from the commonest steps in any of that simulation's cycles, with a preference for taking up a co-reactant and for ordinary by-products.", "net": {"reaction": "TaCl5(g) + 3/2 [AlCl3]2(g) + 7 H2(g) → Al3Ta(s) + 14 HCl(g)", "electronic energy, and free energy at 200, 300 and 400 °C with each gas at 1 bar, in eV": {"rev-vdW-DF2": [13.6, 10.43, 9.77, 9.13], "r²SCAN+rVV10": [14.22, 11.05, 10.39, 9.74], "optB88-vdW": [14.83, 11.65, 11.0, 10.35], "RPBE": [12.54, 9.37, 8.71, 8.07]}, "agreement": "The functionals agree on the sign at 300 °C, where they differ by up to 2.29 eV, or 23% of its mean size.", "by_other_methods": {"about": "Enthalpy at 298 K, partly from measurement. The gases and the solid's free atoms are in each method, in Gaussians, with rev-vdW-DF2's vibrations. The atoms condense by their elements' measured enthalpies of sublimation (CRC Handbook, 2000), and a compound forms from its elements in rev-vdW-DF2. It has no spin–orbit coupling, whose lowering of a heavy atom would put deposition further downhill. No rate or simulation uses it. Against the tabulated enthalpies of 12 reductions of gaseous halides and oxides by H₂, the mean absolute error was 0.46 eV (20% of the mean size) in ωB97M-V, 0.55 (23%) in ωB97M(2) and 0.35 (15%) in CCSD(T). So ωB97M-V missed our pass mark (0.5 eV and 15%). On the 26 reactions by which the slabs' methods were checked, the mean absolute error was 0.72 eV (21% of the mean size) in ωB97M-V, 0.85 (25%) in ωB97M(2) and 0.32 (9.4%) in CCSD(T). On the 3 that burn ligands, the mean absolute error was 1.68 eV (2.7% of the mean size) in ωB97M-V, 1.68 (2.7%) in ωB97M(2) and 0.32 (2.1%) in CCSD(T) (on the 1 that gave a value). No scored case had Rh or Ir.", "enthalpy_at_25_°C_eV": {"CCSD(T)": 13.56, "ωB97M-V": 13.45, "ωB97M(2)": 13.71}}}, "doses": [{"dose": "TaCl5", "sum": "TaCl5(g) → Ta(s) + 5 Cl*", "steps": [{"step": "TaCl5(g) → TaCl5*", "rev-vdW-DF2": [-2.3, 0.0, 3.6, 3.6, 3.6], "r²SCAN+rVV10": [-2.57, 0.0, 3.6, 3.6, 3.6], "optB88-vdW": [-2.33, 0.0, 3.6, 3.6, 3.6], "RPBE": [-0.93, 0.0, 3.6, 3.6, 3.6]}, {"step": "TaCl5* → TaCl4* + Cl*", "rev-vdW-DF2": [-0.96, 0.28, 9.7, 10.3, 10.6], "r²SCAN+rVV10": [-0.86, 0.36, 8.9, 9.6, 10.1], "optB88-vdW": [-0.94, 0.3, 9.6, 10.1, 10.5], "RPBE": [-0.95, 0.31, 9.5, 10.0, 10.4], "bonds_at_the_saddle": "Ta–Cl 3.08 Å", "log10_prefactor": 12.8}, {"step": "TaCl4* → TaCl3* + Cl*", "rev-vdW-DF2": [0.11, 0.53, 7.5, 8.5, 9.2], "r²SCAN+rVV10": [0.26, 0.66, 6.2, 7.4, 8.2], "optB88-vdW": [0.09, 0.52, 7.6, 8.6, 9.2], "RPBE": [-0.04, 0.47, 8.2, 9.1, 9.7], "bonds_at_the_saddle": "Ta–Cl 3.36 Å", "log10_prefactor": 13.2}, {"step": "TaCl3* → TaCl2* + Cl*", "rev-vdW-DF2": [0.03, 0.36, 9.0, 9.6, 10.1], "r²SCAN+rVV10": [0.09, 0.41, 8.5, 9.2, 9.8], "optB88-vdW": [0.01, 0.34, 9.2, 9.8, 10.3], "RPBE": [-0.15, 0.27, 9.9, 10.4, 10.8], "bonds_at_the_saddle": "Ta–Cl 3.59 Å", "log10_prefactor": 12.8}, {"step": "TaCl2* → TaCl* + Cl*", "rev-vdW-DF2": [0.41, 0.68, 5.2, 6.4, 7.3], "r²SCAN+rVV10": [0.37, 0.75, 4.4, 5.8, 6.8], "optB88-vdW": [0.38, 0.64, 5.5, 6.7, 7.5], "RPBE": [0.24, 0.65, 5.5, 6.7, 7.5], "bonds_at_the_saddle": "Ta–Cl 3.67 Å", "log10_prefactor": 12.4}, {"step": "TaCl* → Ta* + Cl*", "rev-vdW-DF2": [0.77, 0.92, 2.5, 4.3, 5.5], "r²SCAN+rVV10": [1.04, 1.19, -0.3, 1.9, 3.5], "optB88-vdW": [0.77, 0.91, 2.7, 4.4, 5.6], "RPBE": [0.9, 1.05, 1.2, 3.1, 4.5], "bonds_at_the_saddle": "Ta–Cl 4.01 Å", "log10_prefactor": 12.4}, {"step": "Ta* → Ta(s)", "reaction_energy_eV": {"rev-vdW-DF2": -2.2, "r²SCAN+rVV10": -2.41, "optB88-vdW": -2.14, "RPBE": -2.03}}]}, {"dose": "AlCl3", "sum": "Ta(s) + 3/2 [AlCl3]2(g) → Al3Ta(s) + 9 Cl*", "steps": [{"step": "[AlCl3]2(g) → 2 AlCl3*", "times": "3/2", "rev-vdW-DF2": [-3.37, 0.0, 4.6, 3.9, 2.5], "r²SCAN+rVV10": [-3.44, 0.0, 4.7, 4.5, 3.7], "optB88-vdW": [-3.31, 0.0, 4.7, 4.1, 2.8], "RPBE": [-1.99, 0.0, 2.6, 1.1, 0.0]}, {"step": "AlCl3* → AlCl2* + Cl*", "times": "3", "rev-vdW-DF2": [0.48, 0.54, 7.5, 8.5, 9.2], "r²SCAN+rVV10": [0.56, 0.63, 6.5, 7.7, 8.5], "optB88-vdW": [0.5, 0.54, 7.5, 8.5, 9.2], "RPBE": [0.39, 0.44, 8.5, 9.3, 9.9], "bonds_at_the_saddle": "Al–Cl 5.23 Å", "log10_prefactor": 13.2}, {"step": "AlCl2* → AlCl* + Cl*", "times": "3", "rev-vdW-DF2": [0.51, 0.51, 7.3, 8.2, 8.9], "r²SCAN+rVV10": [0.61, 0.61, 6.5, 7.7, 8.4], "optB88-vdW": [0.49, 0.49, 7.4, 8.3, 8.9], "RPBE": [0.45, 0.48, 7.5, 8.4, 9.0], "bonds_at_the_saddle": "Al–Cl 3.12 Å", "log10_prefactor": 12.7}, {"step": "AlCl* → Al* + Cl*", "times": "3", "rev-vdW-DF2": [-0.28, 0.15, 11.1, 11.4, 11.6], "r²SCAN+rVV10": [-0.22, 0.24, 10.2, 10.6, 10.9], "optB88-vdW": [-0.26, 0.16, 11.0, 11.3, 11.5], "RPBE": [-0.26, 0.11, 11.5, 11.7, 11.9], "bonds_at_the_saddle": "Al–Cl 2.26 Å", "log10_prefactor": 12.7}, {"step": "1/3 Ta(s) + Al* → 1/3 Al3Ta(s)", "times": "3", "reaction_energy_eV": {"rev-vdW-DF2": -0.67, "r²SCAN+rVV10": -0.83, "optB88-vdW": -0.65, "RPBE": -0.67}}]}, {"dose": "H2", "sum": "7 H2(g) + 14 Cl* → 14 HCl(g)", "steps": [{"step": "H2(g) → H2*", "times": "7", "rev-vdW-DF2": [-0.06, 0.0, 5.8, 5.7, 5.7], "r²SCAN+rVV10": [-0.05, 0.0, 5.8, 5.7, 5.7], "optB88-vdW": [-0.07, 0.0, 5.8, 5.7, 5.7], "RPBE": [0.01, 0.01, 5.8, 5.7, 5.7]}, {"step": "H2* → 2 H*", "times": "7", "rev-vdW-DF2": [0.18, 1.0, 0.3, 1.9, 3.0], "r²SCAN+rVV10": [0.15, 1.01, 0.1, 1.8, 3.0], "optB88-vdW": [0.17, 1.03, -0.1, 1.6, 2.8], "RPBE": [0.28, 1.08, -0.6, 1.2, 2.5], "bonds_at_the_saddle": "H–H 1.22 Å", "log10_prefactor": 10.7}, {"step": "Cl* + H* → HCl*", "times": "14", "rev-vdW-DF2": [1.28, 1.43, -1.0, 1.6, 3.4], "r²SCAN+rVV10": [1.33, 1.48, -1.6, 1.1, 3.0], "optB88-vdW": [1.34, 1.52, -2.0, 0.7, 2.7], "RPBE": [1.14, 1.4, -0.7, 1.8, 3.6], "bonds_at_the_saddle": "Cl–H 1.48 Å", "log10_prefactor": 14.1}, {"step": "HCl* → HCl(g)", "times": "14", "rev-vdW-DF2": [0.28, 0.28, 11.2, 11.6, 11.9], "r²SCAN+rVV10": [0.27, 0.27, 11.3, 11.7, 11.9], "optB88-vdW": [0.3, 0.3, 11.0, 11.4, 11.7], "RPBE": [0.05, 0.05, 13.0, 13.1, 13.1], "log10_prefactor": 14.1}]}]}, "competing_reactions": {"fastest_steps_of_each_reactant_and_ligand": {"TaCl5*": [{"step": "TaCl5* + AlCl2* → TaCl4* + AlCl3*", "rev-vdW-DF2": [-1.44, 0.1, 11.0, 11.2, 11.3], "r²SCAN+rVV10": [-1.42, 0.03, 11.7, 11.8, 11.8], "optB88-vdW": [-1.43, 0.07, 11.3, 11.4, 11.5], "RPBE": [-1.34, 0.2, 9.9, 10.3, 10.6], "bonds_at_the_saddle": "Ta–Cl 3.16 Å, Cl–Al 2.36 Å", "log10_prefactor": 12.1}, {"step": "TaCl5* → TaCl4* + Cl*", "values": "as above"}, {"step": "TaCl5* + AlCl3* → AlCl4* + TaCl4*", "rev-vdW-DF2": [-0.8, 0.64, 5.4, 6.6, 7.4], "r²SCAN+rVV10": [-0.69, 0.82, 3.4, 4.9, 6.0], "optB88-vdW": [-0.75, 0.65, 5.2, 6.4, 7.3], "RPBE": [-0.61, 0.96, 1.9, 3.7, 4.9], "bonds_at_the_saddle": "Ta–Cl 3.30 Å, Cl–Al 2.89 Å", "log10_prefactor": 12.1}, {"step": "TaCl5* → TaCl5(g)", "rev-vdW-DF2": [2.3, 2.3, -6.3, -2.2, 0.6], "r²SCAN+rVV10": [2.57, 2.57, -9.1, -4.5, -1.4], "optB88-vdW": [2.33, 2.33, -6.6, -2.5, 0.4], "RPBE": [0.93, 0.93, 8.4, 9.9, 10.9], "log10_prefactor": 18.0}], "AlCl3*": [{"step": "AlCl3* → AlCl2* + Cl*", "values": "as above"}, {"step": "TaCl5* + AlCl3* → AlCl4* + TaCl4*", "values": "as above"}, {"step": "AlCl3* → AlCl3(g)", "rev-vdW-DF2": [2.32, 2.32, -7.3, -3.2, -0.4], "r²SCAN+rVV10": [2.44, 2.44, -8.6, -4.3, -1.3], "optB88-vdW": [2.3, 2.3, -7.2, -3.1, -0.3], "RPBE": [1.45, 1.45, 1.9, 4.4, 6.1], "log10_prefactor": 17.1}], "H2*": [{"step": "H2* → H2(g)", "rev-vdW-DF2": [0.06, 0.06, 11.6, 11.5, 11.5], "r²SCAN+rVV10": [0.05, 0.05, 11.6, 11.5, 11.5], "optB88-vdW": [0.07, 0.07, 11.5, 11.4, 11.4], "RPBE": [-0.01, 0.0, 12.3, 12.1, 12.0], "log10_prefactor": 12.0}, {"step": "H2* → 2 H*", "values": "as above"}, {"step": "H2* + Cl* → HCl* + H*", "rev-vdW-DF2": [1.46, 1.46, -4.3, -1.8, 0.0], "r²SCAN+rVV10": [1.48, 1.48, -4.7, -2.1, -0.3], "optB88-vdW": [1.51, 1.51, -4.9, -2.3, -0.4], "RPBE": [1.42, 1.46, -4.6, -2.0, -0.2], "bonds_at_the_saddle": "H–H 1.50 Å, H–Cl 1.35 Å", "log10_prefactor": 11.0}]}, "the_precursor_alone": {"about": "One dose and purge of the precursor on the clean face at 400 °C, in rev-vdW-DF2's simulation.", "gases_given_off_less_taken_up_per_nm2": {"TaCl5(g)": -26, "TaCl4(g)": 22, "AlCl3(g)": 11, "AlCl(g)": 0.0082}, "left_on_each_nm2": {"Cl*": 9.3}, "one_of_its_routes": "TaCl5(g) → TaCl4(g) + Cl*", "steps": [{"step": "TaCl5(g) → TaCl5*", "values": "as above"}, {"step": "TaCl5* → TaCl4* + Cl*", "values": "as above"}, {"step": "TaCl4* → TaCl4(g)", "rev-vdW-DF2": [3.34, 3.34, -16.5, -10.5, -6.3], "r²SCAN+rVV10": [3.39, 3.39, -17.1, -11.0, -6.7], "optB88-vdW": [3.31, 3.31, -16.2, -10.2, -6.1], "RPBE": [1.9, 1.9, -1.2, 2.1, 4.4], "log10_prefactor": 18.8}]}, "by_thermodynamics": {"about": "Each reactant's most favourable overall reaction by itself or with the film, whatever its rate, among the calculated solids and this network's gases, by rev-vdW-DF2's free energy at 300 °C.", "TaCl5": {"reaction": "13/15 Al3Ta(s) + TaCl5(g) → 14/15 Ta2Al(s) + 5/6 [AlCl3]2(g)", "electronic energy, and free energy at 200, 300 and 400 °C with each gas at 1 bar, in eV": {"rev-vdW-DF2": [-1.66, -1.58, -1.57, -1.56], "r²SCAN+rVV10": [-1.8, -1.72, -1.7, -1.69], "optB88-vdW": [-1.79, -1.7, -1.69, -1.68], "RPBE": [-1.46, -1.38, -1.37, -1.36]}, "agreement": "The functionals agree on the sign at 300 °C, where they differ by up to 0.33 eV, or 21% of its mean size."}, "AlCl3": {"reaction": "AlCl3(g) → 1/2 [AlCl3]2(g)", "electronic energy, and free energy at 200, 300 and 400 °C with each gas at 1 bar, in eV": {"rev-vdW-DF2": [-0.63, -0.22, -0.14, -0.06], "r²SCAN+rVV10": [-0.72, -0.3, -0.23, -0.15], "optB88-vdW": [-0.65, -0.24, -0.16, -0.08], "RPBE": [-0.46, -0.05, 0.03, 0.11]}, "agreement": "The functionals disagree on the sign at 300 °C, where they differ by up to 0.26 eV, or 186% of its mean size."}, "H2": "none"}, "decomposition_in_the_gas": {"method": "Single points in Gaussian bases in our DFT code, on PBE0-D3(BJ) structures, for the single steps that a search with the learned potential OrbMol-v2 found likeliest. Saddles have transition-state theory's rates, and bonds that break without one a ceiling, from rejoining at every collision. The rates are for 10 Pa of the vapour in 100 Pa of N2, and are forward ones alone, so less is lost where the products rejoin. Surfaces, chains and routes of several steps aren't counted, and can be far faster. Against 5 measured rates of silanes' and aluminium alkyls' eliminations at high pressure, the rates were off by a mean factor of 18.1 in ωB97M-V, 19.8 in PBE0-D3(BJ) and 86.0 in r²SCAN-D4. As free-energy barriers, in ωB97M-V, 8 differences between them of over 0.2 eV (0.68 on average) were 29% off, and 100% had the right sign. So ωB97M-V missed our pass mark (tenfold, with differences under 50% off and 85% right in sign). No transition metal's rate was checked, nor the slowing at low pressure. These rates aren't in the simulation.", "TaCl5": {"fastest_at_400_°C": "TaCl5 → TaCl4 + Cl", "log10 of a ceiling on the calculated channels' forward rate per second at 200, 300 and 400 °C": {"ωB97M-V": [-20.1, -13.6, -9.1], "PBE0-D3(BJ)": [-21.3, -14.6, -9.9], "r²SCAN-D4": [-22.6, -15.7, -10.8], "ωB97M(2)": [-21.2, -14.5, -9.9], "CCSD(T)": [-20.7, -14.1, -9.5]}}, "AlCl3": {"fastest_at_400_°C": "AlCl3 → AlCl2 + Cl", "log10 of a ceiling on the calculated channels' forward rate per second at 200, 300 and 400 °C": {"ωB97M-V": [-40.4, -30.4, -24.0], "PBE0-D3(BJ)": [-38.6, -28.8, -22.6], "r²SCAN-D4": [-38.8, -29.1, -22.9], "ωB97M(2)": [-39.3, -29.6, -23.4], "CCSD(T)": [-39.3, -29.6, -23.4]}, "notes_on_the_results": {"doubts": ["The splitting of Al2Cl6 isn't counted as decomposition. In ωB97M-V, 0.134% of the formula units in 10 Pa are single AlCl3 at 100 °C, and 99.8% at 400 °C. The total lacks their reactions with each other, and the oligomers' own channels."]}}, "H2": {"fastest_at_400_°C": "H2 → 2 H", "log10 of a ceiling on the calculated channels' forward rate per second at 200, 300 and 400 °C": {"ωB97M-V": [-39.8, -31.6, -25.8], "PBE0-D3(BJ)": [-38.0, -30.1, -24.5], "r²SCAN-D4": [-39.4, -31.3, -25.6], "ωB97M(2)": [-39.8, -31.6, -25.8], "CCSD(T)": [-40.2, -31.9, -26.1]}}}}, "simulated_growth": {"about": "Simulated every 25 °C. Growth is the metal's atoms a nm² in the last cycle, and counts from 0.15. It's unlimited, as in chemical vapour deposition, if it's over 30 or if a dose of the precursor by itself still deposits over a quarter as much after 200 to 1,900 s of it, on the shared steps, which lack any traps or routes that this cycle's add. That deposit may then still be changing, by tenfold or more. What one reactant deposits otherwise is named at about that share, and etching is a net loss of the metal. Such rates assume an endless supply of gas. Self-limited growth needn't be saturated, since the cycle may clear the residues that stop a reactant by itself. A window is where growth is self-limited, the metal's share of the deposit is within 9 at.% of the film's, the precursor doesn't go on depositing with its residues, and no foreign solid is named. One is named only if it's favoured at the end of every dose (in unlimited growth, of the precursor's), among the elements and the incomplete set of compounds, nearly all binary, that were calculated. The face also has to hold over one atom a nm² of each of its foreign elements, even if only in whole ligands, so a solid may be favoured within a window too. Of several, the one that gains most for each of its atoms is named, though another may be more stable. All four functionals put every checked deposition from a halide, a carbonyl or RuO4 too far uphill, by about half of its enthalpy's mean size, so a lack of growth, or etching, may be false even where they agree.", "doubt": "TaCl4 leaves as fast as its vapour pressure in the model allows at 125 °C in rev-vdW-DF2; 125 °C in r²SCAN+rVV10; 150 to 175 °C in optB88-vdW. That rate is an upper bound, and the pressure can be several powers of ten off, so any etching, onset or end of growth there is unsure. Near or below the simulated amounts of Cl*, DFT's layers rebuild the face or react, so their saturation is unsure, and a real face may go on reacting.", "rev-vdW-DF2": {"outcomes": {"50 to 475 °C": "no growth of Al3Ta", "500 to 575 °C": "etching", "600 to 650 °C": "etching; a dose converts or removes nearly all of the main solid within reach, so the amounts may depend on that assumed depth"}, "°C": [100, 150, 200, 250, 300, 350, 400], "Ta in a cycle": [0, 0, 0, 0, 0, 0, 0], "Al in a cycle": [-0.0079, 0, 0, 0, 0, 0, 0], "Ta from the precursor alone": [0, 0, 0, 0, 0, 0, 0], "still_changing_in_the_last_cycle": "150 °C", "where_the_film_loses_almost_only_Al,_which_can't_last": "100 to 125 °C", "at_400_°C_where_the_cycles_give_no_growth": {"left_on_each_nm2": {"Cl*": 8.7, "AlCl4*": 1.3}}}, "r²SCAN+rVV10": {"outcomes": {"50 to 150 °C": "no growth of Al3Ta", "175 °C": "no growth of Al3Ta, with solid TaCl4 favoured", "200 to 550 °C": "no growth of Al3Ta", "575 to 650 °C": "etching"}, "°C": [100, 150, 200, 250, 300, 350, 400], "Ta in a cycle": [0, 0, 0, 0, 0, 0, 0], "Al in a cycle": [-0.0051, -0.096, 0, 0, 0, 0, 0], "Ta from the precursor alone": [0, 0, 0, 0, 0, 0, 0], "where_the_film_loses_almost_only_Al,_which_can't_last": "100 to 150 °C", "at_400_°C_where_the_cycles_give_no_growth": {"left_on_each_nm2": {"Cl*": 9.3, "AlCl4*": 2.4}}}, "optB88-vdW": {"outcomes": {"50 to 475 °C": "no growth of Al3Ta", "500 to 550 °C": "etching", "575 to 650 °C": "etching; a dose converts or removes nearly all of the main solid within reach, so the amounts may depend on that assumed depth"}, "°C": [100, 150, 200, 250, 300, 350, 400], "Ta in a cycle": [0, 0.013, 0, 0, 0, 0, 0], "Al in a cycle": [0, -0.037, 0, 0, 0, 0, 0], "Ta from the precursor alone": [0, 0.0076, 0, 0, 0, 0, 0], "still_changing_in_the_last_cycle": "150 to 175 °C", "at_400_°C_where_the_cycles_give_no_growth": {"left_on_each_nm2": {"Cl*": 8.9, "AlCl4*": 1.5}}}, "RPBE": {"outcomes": {"50 to 375 °C": "no growth of Al3Ta", "400 to 500 °C": "etching", "525 to 650 °C": "etching; a dose converts or removes nearly all of the main solid within reach, so the amounts may depend on that assumed depth"}, "°C": [100, 150, 200, 250, 300, 350, 400], "Ta in a cycle": [0, 0, 0, 0, 0, -0.014, -0.15], "Al in a cycle": [-0.11, 0, 0, 0, 0, -0.043, -0.45], "Ta from the precursor alone": [0, 0, 0, 0, 0, 0, -0.037], "still_changing_in_the_last_cycle": "125 °C", "where_the_film_loses_almost_only_Al,_which_can't_last": "50 to 100 °C", "at_375_°C_where_the_cycles_give_no_growth": {"left_on_each_nm2": {"Cl*": 4.2}}}, "rev-vdW-DF2, if every adsorbate crowds every other": {"50 to 550 °C": "no growth of Al3Ta", "575 °C": "etching", "600 to 650 °C": "etching; a dose converts or removes nearly all of the main solid within reach, so the amounts may depend on that assumed depth"}, "rev-vdW-DF2, if a metal atom can join or leave the film with one halogen, as at a kink": {"50 to 250 °C": "no growth of Al3Ta", "275 to 325 °C": "etching", "350 to 650 °C": "etching; a dose converts or removes nearly all of the main solid within reach, so the amounts may depend on that assumed depth"}}, "one_simulated_cycle": {"about": "Cycle 69 of rev-vdW-DF2's simulation at 400 °C, on each nm². Only the largest amounts are given.", "doses": [{"dose": "TaCl5", "gases_given_off_less_taken_up": {"TaCl4(g)": 0.56, "TaCl5(g)": -0.56, "AlCl3(g)": 0.006}, "left_after_its_purge": {"Cl*": 9.3, "AlCl4*": 1.3}, "change_in_solids": {}}, {"dose": "AlCl3", "gases_given_off_less_taken_up": {"AlCl3(g)": -0.43, "[AlCl3]2(g)": -0.0078}, "left_after_its_purge": {"Cl*": 8.8, "AlCl4*": 1.8}, "change_in_solids": {}}, {"dose": "H2", "gases_given_off_less_taken_up": {"HCl(g)": 0.56, "AlCl3(g)": 0.44, "H2(g)": -0.28}, "left_after_its_purge": {"Cl*": 8.7, "AlCl4*": 1.3}, "change_in_solids": {}}]}, "simulated_window_up_to_400_°C": {"rev-vdW-DF2": "none", "r²SCAN+rVV10": "none", "optB88-vdW": "none", "RPBE": "none", "agreement": "No functional has one.", "rev-vdW-DF2, if every adsorbate crowds every other": "none", "rev-vdW-DF2, if a metal atom can join or leave the film with one halogen, as at a kink": "none"}}